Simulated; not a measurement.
{"formula": "Tl2BaCr2O8", "space_group": "R-3m", "property": "effective masses", "method": {"name": "r²SCAN without spin–orbit coupling or phonons, as the bare bands' conductivity masses, averaged over each edge's carriers at 300 K", "program": "The DFT code and BoltzTraP2 26.3.1", "known_error": "We have no test on bands as narrow as its electrons', whose masses depend strongly on the functional, and whose real carriers often hop as small polarons, while in our tests the holes' masses of nine semiconductors were 13% off HSE06's."}, "notes": ["A carrier's mass is the harmonic mean over directions.", "The distance to the next band is the least at one k-point, among the states within 0.1 eV of the edge.", "Spin–orbit coupling on its heavy atoms can change the masses markedly.", "Coordinates of k are in the reciprocal axes of the conventional cell.", "The remaining notes are on the crystal's structure and ground state.", "In a chromate or an alkali metal's vanadate, the gap in r²SCAN can be too wide, as four were by 15 to 23% in our tests."], "structure": {"cell": {"a": 5.758, "c": 22.205}, "sites": [["Tl", "6c", 0, 0, 0.2007], ["Ba", "3a", 0, 0, 0], ["Cr", "6c", 0, 0, 0.403], ["O", "6c", 0, 0, 0.3293], ["O", "18h", 0.1556, 0.8444, 0.5724]], "relaxed_in": "r²SCAN", "starting_structure": "a calculated one from the Materials Cloud three-dimensional crystals database, as copied in the data set Massive Atomic Diversity"}, "values": {"electron_mass_mₑ": 7.3, "electron_masses_by_direction_mₑ": {"in the ab plane": 6.2, "along c": 12}, "electron_density_of_states_mass_mₑ": 16, "effective_density_of_conduction_states_at_300_K_per_cm3": 1.6e+21, "conduction_bottom_at": "near k = (0, 0.19, 0.27)", "distance_to_the_next_conduction_band_eV": 0.0, "hole_mass_mₑ": 1.6, "hole_masses_by_direction_mₑ": {"in the ab plane": 1.2, "along c": 3.1}, "hole_density_of_states_mass_mₑ": 3.2, "effective_density_of_valence_states_at_300_K_per_cm3": 1.4e+20, "valence_top_at": "zone-boundary point k = (0.5, 0, 0.5)", "distance_to_the_next_valence_band_eV": 0.57}, "ground_state": {"method": "r²SCAN", "program": "dft", "energy_above_hull_meV_per_atom": 0, "magnetic_order": "none"}, "run_times": {"this_property": ["r²SCAN single point with band energies, 2 runs (13 atoms, 49 k-points): 4 s (bands at 1 k-point) and 11 s (bands at 32 k-points) on 4 vCPUs.", "r²SCAN single point with band energies, 4 runs (13 atoms, 49 k-points): from 13 s to 16 s (both of those: bands at 320 k-points) on 16 vCPUs (AMD EPYC), summing to 59 s.", "BoltzTraP2, band interpolation and Boltzmann transport (13 atoms, 5 bands, 400 irreducible k-points): 6 s on 4 vCPUs (AMD EPYC).", "Together these used 17 vCPU-minutes."]}}